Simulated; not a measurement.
{"formula": "V3Au2", "space_group": "I4/mmm", "property": "magnetocrystalline anisotropy and orbital moments", "method": {"name": "r²SCAN with spin–orbit coupling, in the projected form, by second variation, summed by tetrahedra", "program": "dft", "known_error": "On 20 ferromagnetic metals in our tests, given their measured structures and orders, it had the measured easy direction for 16 and the anisotropy constant within a factor of two for 10, but another order can reverse its sign. r²SCAN has no unique form for spins that can tilt. On 60 random magnets with small cells, in the DFT code but with smearing, older PAW data and coarser k-meshes, the spin–orbit part in its multicollinear form, which we trust less, differed from the projected form's by a median of 21%, and had the other sign for 6. In the projected form, second variation came within 10% of self-consistent runs for 56 of the 58 of those that had both."}, "notes": ["With so heavy an element, second variation can be a third off a self-consistent result.", "The anisotropy is for 0 K, and includes the dipolar energy. We haven't tested the orbital moments against measurements.", "The remaining notes are on the crystal's structure and ground state.", "r²SCAN can give a metal moments that are too large, or that the real one lacks, and can choose the wrong order."], "values": {"anisotropy_constant_MJ_per_m3": 0.15, "anisotropy_energy_meV_per_magnetic_atom": 0.037, "easy_axis": "[1 −1 0]", "hard_axis": "c", "direction_is_clear_of_the_k_point_error": false, "orbital_moments_μB": {"spins along [1 −1 0]": {"V2": -0.008, "Au": 0.001}, "spins along [110]": {"V2": -0.016, "Au": 0.006}}}, "structure": {"cell": {"a": 3.114, "c": 15.664}, "sites": [["V", "2a", 0, 0, 0], ["V", "4e", 0, 0, 0.4126], ["Au", "4e", 0, 0, 0.1897]], "relaxed_in": "r²SCAN", "starting_structure": "a calculated one from the Open Quantum Materials Database"}, "ground_state": {"method": "r²SCAN", "program": "dft", "energy_above_hull_meV_per_atom": 16, "magnetic_order": "antiferromagnetic"}, "notes_on_the_results": {"notes": ["In the calculated order, spins are opposed in all of the V2–V2 pairs at 2.74 Å and in all at 3.11 Å. An element's sites are numbered as they come in the structure. The real crystal's pattern can be another.", "Spin–orbit coupling is added to the collinear state by second variation. In r²SCAN the spin moments within atomic spheres are V2 ±1.50 μB.", "The easiest direction comes out as [1 −1 0]. Spins along [110] cost 0.0367 meV per magnetic atom more, and along c, the hardest, 0.0406. The barrier between the first two is K = 0.155 MJ/m³, to within about 0.092 from the k-points and how they are summed. K is too near its error, so which direction is easier isn't settled. The order has less symmetry than the crystal, and this is for the domain whose spins are reversed by the shortest step along [1 −1 1] and kept by that along [111].", "In meV per magnetic atom, the energy along [110] less that along [1 −1 0] is made of +0.072 from spin–orbit coupling in second variation with smearing, −0.035 from removing the smearing and +0.000 from the dipolar fields between the atoms (without a sample's shape). Half the change in each element's spin–orbit energy is V −0.010, Au +0.065. That splits what two elements cause together equally between them, and would add up to the first part if second order were exact.", "Orbital moments are means over a site's atoms, projected on orthogonalised (Löwdin) atomic orbitals, in second variation, and positive where parallel to the atom's spin.", "The dipolar part is summed over the spin density of the run without spin–orbit coupling. It leaves out each atom's field on itself, taking an atom to be all the points that lie nearest to it. With touching spheres as the atoms, it would be −0.0003 meV per magnetic atom, in place of −0.0002.", "In its projected form, r²SCAN sees the spin density only along the direction that is being tested, so a tilt of the spins away from that direction has no exchange field.", "The finest k-mesh has 7,776 points. The directions' energies are summed on it by tetrahedra, which have no smearing but converge more slowly with the k-mesh. The density, the spin and orbital moments and the elements' shares have a Gaussian smearing of 0.1 eV. The PAW data and the cutoff, of 462 eV, are the defaults of the DFT code."]}, "run_times": {"this_property": ["r²SCAN single point (10 atoms, 288 k-points, spin-polarised): 65 s on 8 vCPUs (Intel Xeon).", "NumPy and SciPy, dipolar sum over the spin density: 12 s on 8 vCPUs (Intel Xeon).", "r²SCAN single point with force-theorem magnetic anisotropy, continued from the converged state, 2 runs (10 atoms, 288 k-points, spin-polarised): 12 min (2,304-point k-mesh for the non-self-consistent bands) and 31 min (7,776-point k-mesh for the non-self-consistent bands) on 8 vCPUs (Intel Xeon).", "Together these used 5.8 vCPU-hours."]}}